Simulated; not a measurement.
{"formula": "LiTlF4", "space_group": "I4_1/a", "property": "effective masses", "method": {"name": "r²SCAN without spin–orbit coupling or phonons, as the bare bands' conductivity masses, averaged over each edge's carriers at 300 K", "program": "The DFT code and BoltzTraP2 26.3.1", "known_error": "We have no test on bands as narrow as its holes', whose masses depend strongly on the functional, and whose real carriers often hop as small polarons, while in our tests the electrons' masses of 12 semiconductors were 8% off HSE06's."}, "notes": ["A carrier's mass is the harmonic mean over directions.", "The distance to the next band is the least at one k-point, among the states within 0.1 eV of the edge.", "Coordinates of k are in the reciprocal axes of the conventional cell.", "The remaining notes are on the crystal's structure and ground state.", "The gap of a halide in r²SCAN is typically 25 to 35% too narrow, by our tests."], "caution": "Some of these results are doubtful; see the notes after them.", "values": {"electron_mass_mₑ": 0.58, "electron_masses_by_direction_mₑ": {"in the ab plane": 0.65, "along c": 0.47}, "electron_density_of_states_mass_mₑ": 0.57, "effective_density_of_conduction_states_at_300_K_per_cm3": 1.1e+19, "conduction_bottom_at": "Γ", "distance_to_the_next_conduction_band_eV": 2.68, "hole_mass_mₑ": 8.9, "hole_masses_by_direction_mₑ": {"in the ab plane": 12, "along c": 6.0}, "hole_density_of_states_mass_mₑ": 26, "effective_density_of_valence_states_at_300_K_per_cm3": 3.4e+21, "valence_top_at": "near k = (0.24, 0.27, 0)", "distance_to_the_next_valence_band_eV": 0.0}, "structure": {"origin_choice": 2, "cell": {"a": 5.149, "c": 10.648}, "sites": [["Li", "4a", 0, 0.25, 0.125], ["Tl", "4b", 0, 0.25, 0.625], ["F", "16f", 0.1682, 0.0263, 0.7932]], "relaxed_in": "r²SCAN", "starting_structure": "a calculated one, made by putting other elements into a structure from the Materials Project or the Crystallography Open Database and relaxing it with the learned potential PET-OMat"}, "ground_state": {"method": "r²SCAN", "program": "dft", "energy_above_hull_meV_per_atom": 0, "magnetic_order": "none"}, "notes_on_the_results": {"notes": ["The valence band comes within 0.02 eV of its top at a point near k = (0.17, 0.06, 1) too.", "HSE06 puts a band edge in another valley, so the masses may differ from these."]}, "run_times": {"this_property": ["r²SCAN single point with band energies, 2 runs (12 atoms, 75 k-points): 3 s (bands at 1 k-point) and 8 s (bands at 67 k-points) on 4 vCPUs.", "r²SCAN single point with band energies, 4 runs (12 atoms, 75 k-points): from 6 s to 17 s (both of those: bands at 320 k-points) on 16 vCPUs, summing to 37 s.", "BoltzTraP2, band interpolation and Boltzmann transport (12 atoms, 9 bands, 562 irreducible k-points): 10 s on 4 vCPUs (AMD EPYC).", "Together these used 11 vCPU-minutes."]}}